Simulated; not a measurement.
{"material": "Nb₅Si₃ on GaN(0001)", "family": "contacts to nitride semiconductors", "design": {"semiconductor": "GaN", "face": "(0001)", "contact": "Nb5Si3"}, "name": "Nb₅Si₃ on GaN(0001)", "semiconductor": "GaN", "semiconductor_face": "(0001)", "contact": "Nb5Si3", "contact_structure": "relaxed from COD 1528784", "contact_space_group": "I4/mcm", "spin": "none, so any magnetic order is left out", "terminating_element": null, "segregated_element": null, "method": "Periodic cells of alternating semiconductor and contact, each with two interfaces and its own orientation of the contact, which takes the strain. The learned potential PET-MAD chose each cell's endings and arrangement. Our DFT code then relaxed all but the semiconductor's middle in r²SCAN (PAW, 480 eV). A barrier joins r²SCAN's Fermi level to the bulk's HSE06 band edges through the electrostatic potential in that middle, with spin–orbit coupling in the valence edge. It is the named face's, and the interface energy is the mean of that face's and the opposite one's. The interface energy is against the bulk semiconductor and the strained contact, whose strain energy is the learned potential's, at the chemical potentials given, which are in the middle of any range that is left free, and against the pure element for any added atoms. That with no reservoir has each cell at the potentials that favour it least, of those that the two crystals allow. A relaxation has settled once its forces are under 0.12 eV/Å and the next step promises under 0.03 eV, or once they are under 0.35 eV/Å and two steps have gained under 0.03 eV.", "check_against_measurements": {"summary": "This method failed its comparison with measurements on such contacts. Against published electron barriers of 13 contacts on GaN and AlN, it was 1.16 eV off (root mean square), though studies of n-type and p-type layers differ by more than that among themselves. Within one study, the difference between two contacts was 1.00 eV off, which is worse than the 0.42 eV of predicting none. AlGaN₂, BN, most compounds and interface energies are unchecked. That comparison came before the search was made to favour stoichiometric faces, and a rerun of most of its cases was still worse than predicting none. The calculated gaps of GaN and AlN are 3.15 and 5.61 eV, against a measured 3.43 (Liu et al., MRS Proceedings) and 6.02 (Physical Review B 82, 075208, 2010). So these values are this method's, and aren't known to be a real contact's.", "properties": {}}, "notes": ["with one cell, the barrier is that of the arrangement found, and another search could give a different one", "on this polar face the barrier is rough, as the potential's slope in the semiconductor's middle is followed in a straight line to the face", "every interface is clean and at 0 K; the search lets the outer 3 to 4 Å of each crystal mix, which for a reactive metal can take up most or all of the contact, as that may be only 11 Å thick", "the search is short and can miss the lowest arrangement, and the barriers have no image lowering or band bending", "the k-mesh is shifted to leave out the zone's centre, so states at a band's very edge aren't sampled; a negative barrier means that the Fermi level lies in the band, and its size is rough", "VASP supplied the band edges' small steps from the k-mesh to the true extrema, and the spin–orbit shift", "in choosing the cells, any more or less N than a stoichiometric face has was priced at whichever end of the semiconductor's range of chemical potentials favours it least", "the search could add or remove outer atoms, so the element that meets the contact needn't be the one that usually ends this face"], "electron_barrier_eV": 1.05, "hole_barrier_eV": 2.1, "hse06_band_gap_eV": 3.15, "interface_energy_J_per_m2": 1.89, "interface_energy_with_no_reservoir_J_per_m2": 2.06, "values_are": "means over the cells", "cells_without_a_result": 0, "barrier_standard_error_eV": 0.27, "barrier_standard_error_is": "from the 0.27 eV by which such a contact's cells usually scatter", "chemical_potentials_against_the_elements_eV": {"Ga": -0.65, "N": -0.65, "Nb": -0.59, "Si": -0.98}, "cells": [{"contact_face": "(103)", "contact_strains_percent": [-3.2, -4.2], "area_angstrom2": 70.4, "formula": "Ga66N68Nb37Si22", "electron_barrier_eV": 1.05, "hole_barrier_eV": 2.1, "interface_energy_J_per_m2": 1.89, "rough_electron_barrier_at_the_opposite_face_eV": 0.66, "depth_of_the_deepest_atom_whose_bonding_differs_from_the_bulks_angstrom": 5.2, "k_mesh": [4, 2, 1], "largest_force_eV_per_angstrom": 0.101, "relaxation_settled": true, "thickest_mixed_layer_angstrom": 0.6, "contact_atoms": 59, "contact_atoms_over_3.6_angstrom_from_the_semiconductors": 31, "structure_from_the_learned_potential": {"lattice_angstrom": [[-6.377, 0.0, 0.0], [3.188, -11.045, 0.0], [4.328, -5.006, 35.387]], "species": ["Si", "Nb", "Nb", "Nb", "Si", "Nb", "Si", "Nb", "Si", "Nb", "Nb", "Nb", "N", "Nb", "Si", "Si", "Nb", "Ga", "N", "N", "N", "N", "N", "N", "N", "N", "Ga", "Ga", "Ga", "Ga", "Ga", "Ga", "Ga", "Ga", "N", "N", "N", "N", "N", "N", "N", "N", "Ga", "Ga", "Ga", "Ga", "Ga", "Ga", "Ga", "Ga", "N", "N", "N", "N", "N", "N", "N", "N", "Ga", "Ga", "Ga", "Ga", "Ga", "Ga", "Ga", "Ga", "N", "N", "N", "N", "N", "N", "N", "N", "Ga", "Ga", "Ga", "Ga", "Ga", "Ga", "Ga", "Ga", "N", "N", "N", "N", "N", "N", "N", "N", "Ga", "Ga", "Ga", "Ga", "Ga", "Ga", "Ga", "Ga", "N", "N", "N", "N", "N", "N", "N", "N", "Ga", "Ga", "Ga", "Ga", "Ga", "Ga", "Ga", "Ga", "N", "N", "N", "N", "N", "N", "N", "N", "Ga", "Ga", "Ga", "Ga", "Ga", "Ga", "Ga", "Ga", "N", "N", "N", "Ga", "Ga", "N", "N", "N", "Ga", "Ga", "Ga", "Ga", "Ga", "N", "Ga", "N", "N", "Ga", "Nb", "Nb", "Si", "N", "N", "Si", "Nb", "Nb", "Si", "Nb", "Nb", "Nb", "Si", "Nb", "Si", "Nb", "Nb", "Si", "Nb", "Si", "Nb", "Si", "Nb", "Nb", "Nb", "Si", "Nb", "Si", "Nb", "Si", "Nb", "Nb", "Nb", "Si", "Nb", "Si", "Nb", "Si", "Nb", "Nb", "Nb", "Si", "Nb", "Si", "Nb"], "cartesian_positions_angstrom": [[0.692, -3.823, -15.52], [-2.26, -0.395, -15.429], [-3.316, -3.068, -15.145], [-4.387, -5.888, -14.624], [-0.86, -2.345, -14.557], [-1.225, -9.704, -14.368], [-0.233, -7.296, -14.43], [-1.314, -4.888, -14.246], [-4.174, -1.099, -13.696], [1.654, -8.652, -13.171], [-0.181, -0.247, -12.993], [-5.285, -3.182, -12.926], [-2.81, -9.336, -13.046], [-2.136, -7.448, -12.704], [-3.245, -4.918, -12.505], [0.465, -10.831, -12.47], [-2.215, -2.462, -12.459], [0.271, -5.757, -12.429], [1.593, -8.296, -10.906], [0.006, -0.05, -10.788], [-4.825, -2.799, -10.752], [0.018, -11.009, -10.706], [-3.158, -5.523, -10.729], [-1.629, -8.169, -10.743], [-1.643, -2.776, -10.551], [0.077, -5.561, -10.52], [-3.191, -9.233, -10.181], [-0.023, -9.116, -10.142], [-4.792, -0.94, -10.137], [1.671, -6.534, -10.033], [-0.002, -3.691, -9.994], [-1.549, -0.871, -9.985], [-3.276, -3.692, -9.951], [-1.562, -6.406, -9.951], [-3.19, -9.21, -8.19], [-0.004, -9.183, -8.174], [-4.775, -0.92, -8.163], [1.631, -6.47, -8.098], [-1.591, -0.91, -8.079], [-0.0, -3.68, -8.067], [-3.211, -3.692, -8.049], [-1.593, -6.426, -8.049], [-1.604, -8.297, -7.481], [-0.012, -11.022, -7.487], [-3.167, -11.03, -7.477], [1.604, -8.313, -7.472], [-1.599, -2.758, -7.439], [0.031, -5.53, -7.438], [-4.796, -2.733, -7.432], [-3.19, -5.531, -7.402], [-1.596, -8.29, -5.529], [-3.188, -5.523, -5.48], [-4.785, -2.75, -5.5], [1.595, -8.294, -5.526], [0.01, -5.526, -5.502], [-1.596, -2.76, -5.504], [-0.003, -11.04, -5.535], [0.005, 0.003, -5.529], [-3.186, -9.206, -4.866], [1.596, -6.454, -4.857], [0.0, -3.68, -4.859], [-0.002, -9.206, -4.869], [-1.587, -6.45, -4.863], [-3.191, -3.675, -4.855], [-4.78, -0.91, -4.862], [-1.594, -0.913, -4.872], [-3.188, -9.204, -2.917], [1.594, -6.443, -2.917], [0.0, -3.682, -2.917], [0.0, -9.204, -2.917], [-1.594, -6.443, -2.917], [-3.188, -3.682, -2.917], [-4.783, -0.92, -2.917], [-1.594, -0.92, -2.917], [-1.594, -8.284, -2.277], [-3.188, -5.522, -2.277], [-4.783, -2.761, -2.277], [1.594, -8.284, -2.277], [0.0, -5.522, -2.277], [-1.594, -2.761, -2.277], [0.0, -11.045, -2.277], [0.0, 0.0, -2.277], [-1.594, -8.284, -0.32], [-3.188, -5.522, -0.32], [-4.783, -2.761, -0.32], [1.594, -8.284, -0.32], [0.0, -5.522, -0.32], [-1.594, -2.761, -0.32], [0.0, -11.045, -0.32], [0.0, 0.0, -0.32], [-3.188, -9.204, 0.32], [1.594, -6.443, 0.32], [0.0, -3.682, 0.32], [0.0, -9.204, 0.32], [-1.594, -6.443, 0.32], [-3.188, -3.682, 0.32], [-4.783, -0.92, 0.32], [-1.594, -0.92, 0.32], [-3.188, -9.204, 2.277], [1.594, -6.443, 2.277], [0.0, -3.682, 2.277], [0.0, -9.204, 2.277], [-1.594, -6.443, 2.277], [-3.188, -3.682, 2.277], [-4.783, -0.92, 2.277], [-1.594, -0.92, 2.277], [-1.594, -8.284, 2.917], [-3.188, -5.522, 2.917], [-4.783, -2.761, 2.917], [1.594, -8.284, 2.917], [0.0, -5.522, 2.917], [-1.594, -2.761, 2.917], [0.0, -11.045, 2.917], [0.0, 0.0, 2.917], [-1.631, -8.274, 4.875], [-3.195, -5.503, 4.883], [-4.769, -2.763, 4.888], [1.577, -8.291, 4.904], [-0.008, -5.547, 4.895], [-1.542, -2.73, 4.822], [-0.013, -11.061, 4.877], [0.007, -0.001, 4.902], [-3.198, -9.211, 5.526], [1.608, -6.437, 5.527], [0.011, -3.7, 5.457], [-0.054, -9.218, 5.484], [-1.627, -6.443, 5.536], [-3.137, -3.652, 5.541], [-4.781, -0.927, 5.537], [-1.599, -0.904, 5.512], [-0.136, -9.279, 7.404], [-1.66, -6.467, 7.502], [-0.098, -3.74, 7.463], [-1.632, -8.348, 8.257], [-3.197, -0.025, 8.326], [1.589, -6.493, 7.519], [-4.798, -0.99, 7.571], [-1.658, -1.022, 7.505], [-4.878, -2.846, 7.989], [-1.945, -2.967, 7.624], [-0.043, -5.598, 8.148], [1.457, -8.391, 7.975], [-3.23, -5.743, 8.409], [-3.247, -9.291, 7.53], [-6.444, -0.111, 8.161], [-3.442, -3.79, 8.858], [1.174, -8.761, 9.847], [0.302, -5.119, 10.557], [-3.32, -8.672, 10.606], [-3.165, -3.626, 10.876], [-2.333, -6.344, 10.845], [-2.902, -1.61, 11.01], [-1.16, -3.853, 11.052], [-6.162, -0.238, 10.838], [-0.124, -7.774, 11.084], [0.877, -10.645, 11.008], [-1.379, -9.869, 11.864], [-1.102, -2.066, 12.086], [-4.328, -5.997, 12.448], [-4.305, -1.271, 12.538], [1.092, -3.62, 12.676], [-1.173, -5.067, 12.915], [1.719, -8.59, 12.802], [-2.247, -7.863, 13.285], [-3.277, -10.529, 13.62], [0.118, -7.145, 13.745], [-3.243, -3.344, 14.216], [-2.199, -0.966, 14.282], [-0.134, -9.664, 14.191], [-2.991, -5.86, 14.648], [-0.046, -2.436, 14.733], [1.002, -5.157, 15.074], [2.003, -7.857, 15.419], [-1.357, -4.467, 15.534], [-4.332, -0.663, 15.836], [-2.227, -9.33, 15.872], [-1.12, -6.954, 16.048], [-4.566, -3.164, 16.416], [2.019, -10.796, 16.408], [-2.194, -2.462, 16.824], [-3.226, -5.172, 17.217], [0.18, -1.752, 17.255], [-0.109, -9.022, 17.568], [1.006, -6.637, 17.712], [-0.069, -4.252, 17.778], [-3.065, -0.47, 18.106], [-3.22, -8.108, 18.158], [-2.228, -10.809, 18.56], [-4.342, -2.512, 18.987], [1.754, -10.105, 18.951], [-1.096, -6.297, 19.386], [-2.2, -3.937, 19.357], [-1.172, -1.564, 19.432]]}, "structure_relaxed_in_r2scan": {"lattice_angstrom": [[-6.377, 0.0, 0.0], [3.188, -11.045, 0.0], [4.371, -4.988, 35.418]], "species": ["Si", "Nb", "Nb", "Nb", "Si", "Nb", "Si", "Nb", "Si", "Nb", "Nb", "Nb", "N", "Nb", "Si", "Si", "Nb", "Ga", "N", "N", "N", "N", "N", "N", "N", "N", "Ga", "Ga", "Ga", "Ga", "Ga", "Ga", "Ga", "Ga", "N", "N", "N", "N", "N", "N", "N", "N", "Ga", "Ga", "Ga", "Ga", "Ga", "Ga", "Ga", "Ga", "N", "N", "N", "N", "N", "N", "N", "N", "Ga", "Ga", "Ga", "Ga", "Ga", "Ga", "Ga", "Ga", "N", "N", "N", "N", "N", "N", "N", "N", "Ga", "Ga", "Ga", "Ga", "Ga", "Ga", "Ga", "Ga", "N", "N", "N", "N", "N", "N", "N", "N", "Ga", "Ga", "Ga", "Ga", "Ga", "Ga", "Ga", "Ga", "N", "N", "N", "N", "N", "N", "N", "N", "Ga", "Ga", "Ga", "Ga", "Ga", "Ga", "Ga", "Ga", "N", "N", "N", "N", "N", "N", "N", "N", "Ga", "Ga", "Ga", "Ga", "Ga", "Ga", "Ga", "Ga", "N", "N", "N", "Ga", "Ga", "N", "N", "N", "Ga", "Ga", "Ga", "Ga", "Ga", "N", "Ga", "N", "N", "Ga", "Nb", "Nb", "Si", "N", "N", "Si", "Nb", "Nb", "Si", "Nb", "Nb", "Nb", "Si", "Nb", "Si", "Nb", "Nb", "Si", "Nb", "Si", "Nb", "Si", "Nb", "Nb", "Nb", "Si", "Nb", "Si", "Nb", "Si", "Nb", "Nb", "Nb", "Si", "Nb", "Si", "Nb", "Si", "Nb", "Nb", "Nb", "Si", "Nb", "Si", "Nb"], "cartesian_positions_angstrom": [[0.681, -3.853, -15.532], [-2.265, -0.434, -15.463], [-3.307, -3.087, -15.176], [-4.403, -5.912, -14.626], [-0.853, -2.355, -14.55], [-1.197, -9.732, -14.376], [-0.242, -7.309, -14.409], [-1.327, -4.926, -14.268], [-4.142, -1.121, -13.689], [1.66, -8.759, -13.342], [-0.148, -0.269, -12.978], [-5.265, -3.215, -12.981], [-2.795, -9.391, -13.053], [-2.197, -7.512, -12.724], [-3.243, -4.961, -12.506], [0.496, -10.872, -12.462], [-2.218, -2.491, -12.477], [0.248, -5.775, -12.434], [1.598, -8.288, -10.879], [0.011, -0.051, -10.765], [-4.838, -2.798, -10.73], [0.02, -11.001, -10.695], [-3.182, -5.508, -10.713], [-1.637, -8.167, -10.746], [-1.644, -2.759, -10.548], [0.06, -5.565, -10.536], [-3.204, -9.229, -10.178], [-0.02, -9.11, -10.155], [-4.788, -0.94, -10.137], [1.655, -6.53, -10.034], [-0.014, -3.686, -10.013], [-1.555, -0.869, -9.99], [-3.287, -3.681, -9.966], [-1.581, -6.4, -9.971], [-3.189, -9.21, -8.172], [-0.006, -9.183, -8.161], [-4.774, -0.921, -8.144], [1.623, -6.465, -8.084], [-1.591, -0.911, -8.064], [-0.005, -3.686, -8.063], [-3.21, -3.688, -8.046], [-1.6, -6.428, -8.054], [-1.604, -8.294, -7.487], [-0.011, -11.023, -7.489], [-3.168, -11.033, -7.48], [1.6, -8.311, -7.477], [-1.6, -2.759, -7.444], [0.022, -5.531, -7.448], [-4.799, -2.738, -7.441], [-3.193, -5.528, -7.413], [-1.597, -8.287, -5.525], [-3.189, -5.521, -5.48], [-4.787, -2.751, -5.497], [1.595, -8.292, -5.52], [0.007, -5.525, -5.5], [-1.597, -2.758, -5.498], [-0.003, -11.037, -5.526], [0.006, 0.005, -5.522], [-3.187, -9.204, -4.871], [1.595, -6.452, -4.863], [-0.002, -3.68, -4.865], [-0.002, -9.204, -4.874], [-1.59, -6.448, -4.868], [-3.192, -3.675, -4.861], [-4.781, -0.91, -4.868], [-1.594, -0.911, -4.877], [-3.188, -9.204, -2.917], [1.594, -6.443, -2.917], [0.0, -3.682, -2.917], [0.0, -9.204, -2.917], [-1.594, -6.443, -2.917], [-3.188, -3.682, -2.917], [-4.783, -0.92, -2.917], [-1.594, -0.92, -2.917], [-1.594, -8.284, -2.277], [-3.188, -5.522, -2.277], [-4.783, -2.761, -2.277], [1.594, -8.284, -2.277], [0.0, -5.522, -2.277], [-1.594, -2.761, -2.277], [0.0, -11.045, -2.277], [0.0, 0.0, -2.277], [-1.594, -8.284, -0.32], [-3.188, -5.522, -0.32], [-4.783, -2.761, -0.32], [1.594, -8.284, -0.32], [0.0, -5.522, -0.32], [-1.594, -2.761, -0.32], [0.0, -11.045, -0.32], [0.0, 0.0, -0.32], [-3.188, -9.204, 0.32], [1.594, -6.443, 0.32], [0.0, -3.682, 0.32], [0.0, -9.204, 0.32], [-1.594, -6.443, 0.32], [-3.188, -3.682, 0.32], [-4.783, -0.92, 0.32], [-1.594, -0.92, 0.32], [-3.188, -9.204, 2.277], [1.594, -6.443, 2.277], [0.0, -3.682, 2.277], [0.0, -9.204, 2.277], [-1.594, -6.443, 2.277], [-3.188, -3.682, 2.277], [-4.783, -0.92, 2.277], [-1.594, -0.92, 2.277], [-1.594, -8.284, 2.917], [-3.188, -5.522, 2.917], [-4.783, -2.761, 2.917], [1.594, -8.284, 2.917], [0.0, -5.522, 2.917], [-1.594, -2.761, 2.917], [0.0, -11.045, 2.917], [0.0, 0.0, 2.917], [-1.634, -8.269, 4.865], [-3.194, -5.504, 4.875], [-4.768, -2.762, 4.886], [1.575, -8.282, 4.893], [-0.008, -5.544, 4.891], [-1.535, -2.729, 4.806], [-0.018, -11.059, 4.866], [0.005, 0.005, 4.886], [-3.2, -9.21, 5.532], [1.608, -6.43, 5.537], [0.006, -3.697, 5.467], [-0.057, -9.215, 5.484], [-1.628, -6.441, 5.549], [-3.128, -3.652, 5.546], [-4.788, -0.922, 5.547], [-1.599, -0.906, 5.503], [-0.133, -9.266, 7.391], [-1.658, -6.464, 7.512], [-0.11, -3.732, 7.471], [-1.628, -8.353, 8.26], [-3.198, -0.018, 8.313], [1.591, -6.471, 7.529], [-4.824, -0.973, 7.558], [-1.664, -1.02, 7.467], [-4.91, -2.814, 8.007], [-1.963, -2.95, 7.624], [-0.045, -5.586, 8.169], [1.453, -8.375, 7.971], [-3.219, -5.712, 8.436], [-3.256, -9.279, 7.513], [-6.48, -0.093, 8.192], [-3.48, -3.754, 8.875], [1.183, -8.754, 9.847], [0.336, -5.118, 10.562], [-3.338, -8.649, 10.617], [-3.136, -3.678, 10.884], [-2.326, -6.347, 10.847], [-2.861, -1.624, 11.068], [-1.109, -3.828, 11.067], [-6.154, -0.235, 10.894], [-0.092, -7.766, 11.11], [0.882, -10.636, 10.905], [-1.35, -9.868, 11.872], [-1.087, -2.102, 12.087], [-4.317, -5.992, 12.494], [-4.255, -1.278, 12.542], [1.138, -3.628, 12.69], [-1.118, -5.08, 12.911], [1.742, -8.644, 12.801], [-2.22, -7.875, 13.281], [-3.219, -10.549, 13.696], [0.153, -7.167, 13.758], [-3.208, -3.353, 14.228], [-2.162, -0.987, 14.317], [-0.102, -9.692, 14.236], [-2.951, -5.883, 14.657], [0.0, -2.442, 14.74], [1.046, -5.182, 15.113], [2.032, -7.89, 15.459], [-1.309, -4.477, 15.536], [-4.285, -0.675, 15.873], [-2.18, -9.345, 15.916], [-1.078, -6.981, 16.058], [-4.526, -3.185, 16.438], [2.056, -10.797, 16.423], [-2.155, -2.48, 16.845], [-3.18, -5.193, 17.241], [0.215, -1.763, 17.278], [-0.074, -9.03, 17.604], [1.042, -6.652, 17.73], [-0.046, -4.277, 17.786], [-3.028, -0.494, 18.131], [-3.181, -8.105, 18.181], [-2.19, -10.821, 18.569], [-4.332, -2.513, 19.016], [1.8, -10.12, 18.966], [-1.046, -6.308, 19.41], [-2.163, -3.941, 19.394], [-1.125, -1.577, 19.466]]}}], "notes_on_the_results": {"notes": ["the search could add or remove atoms at the chemical potentials given, as if from a reservoir, and the interface energy includes what that gained; had the two crystals been their only source, with pure elements left over, the same cells would give 2.06 J/m², or less if those elements reacted in turn"]}, "run_times": ["structure search with the learned potential PET-MAD (193 atoms): 1,104 s on 16 vCPUs (AMD EPYC).", "r²SCAN relaxation in our DFT code (193 atoms): 437 s on 16 vCPUs (AMD EPYC).", "r²SCAN single point in our DFT code (193 atoms): 1,228 s on 16 vCPUs (Intel Xeon)."]}